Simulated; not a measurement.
{"formula": "FeAlH3", "space_group": "Cmcm", "property": "effective masses", "method": {"name": "r²SCAN+rVV10 without spin–orbit coupling or phonons, as the bare bands' conductivity masses, averaged over each edge's carriers at 300 K", "program": "The DFT code and BoltzTraP2 26.3.1", "known_error": "We have no test on the edges of a gap that may lie between d levels, whose masses depend strongly on the functional."}, "notes": ["The layers lie in the ac plane.", "A carrier's mass is the harmonic mean over directions.", "The distance to the next band is the least at one k-point, among the states within 0.1 eV of the edge.", "Coordinates of k are in the reciprocal axes of the conventional cell."], "caution": "Some of these results are doubtful; see the notes after them.", "values": {"electron_mass_mₑ": 0.81, "electron_masses_by_direction_mₑ": {"along c": 0.5, "along a": 0.61, "along b": 18}, "electron_mass_within_layers_mₑ": 0.55, "electron_density_of_states_mass_mₑ": 2.3, "effective_density_of_conduction_states_at_300_K_per_cm3": 8.6e+19, "conduction_bottom_at": "near k = (0.48, 0, 0)", "distance_to_the_next_conduction_band_eV": 0.1, "hole_mass_mₑ": 0.41, "hole_masses_by_direction_mₑ": {"along c": 0.16, "along a": 0.95, "along b": 15}, "hole_mass_within_layers_mₑ": 0.28, "hole_density_of_states_mass_mₑ": 1.6, "effective_density_of_valence_states_at_300_K_per_cm3": 5.2e+19, "valence_top_at": "near k = (0.47, 1, 0)", "distance_to_the_next_valence_band_eV": 1.11}, "structure": {"cell": {"a": 2.801, "b": 12.616, "c": 4.09}, "sites": [["Fe", "4c", 0, 0.0819, 0.25], ["Al", "4c", 0, 0.4212, 0.25], ["H", "4c", 0, 0.643, 0.25], ["H", "8f", 0, 0.1731, 0.0037]], "relaxed_in": "r²SCAN+rVV10", "starting_structure": "a calculated one from the Alexandria database"}, "ground_state": {"method": "r²SCAN+rVV10", "program": "dft", "energy_above_hull_meV_per_atom": 86, "magnetic_order": "none"}, "notes_on_the_results": {"notes": ["The gap of these bands, 0.31 eV, is well under HSE06's with spin–orbit coupling, 1.18, but HSE06 can overstate the gaps of such compounds, so either may be the nearer.", "The remaining notes are on the crystal's structure and ground state.", "In r²SCAN+rVV10, a gap as narrow as this crystal's is often half the real one, or less."]}, "run_times": {"this_property": ["r²SCAN+rVV10 single point with band energies, 2 runs (10 atoms, 336 k-points): 6 s (bands at 2 k-points) and 9 s (bands at 144 k-points) on 4 vCPUs (Intel Xeon).", "r²SCAN+rVV10 single point with band energies, 4 runs (10 atoms, 336 k-points): from 5 s (bands at 284 k-points) to 6 s (bands at 320 k-points) on 16 vCPUs (Intel Xeon), summing to 22 s.", "BoltzTraP2, band interpolation and Boltzmann transport (10 atoms, 3 bands, 642 irreducible k-points): 7 s on 4 vCPUs (AMD EPYC).", "Together these used 7.3 vCPU-minutes."]}}